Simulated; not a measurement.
{"about": "The threshold displacement energy is the least kinetic energy that one atom of a crystal has to be given for a defect to be left behind. It decides which ions and electrons damage the crystal in plasma etching, ion implantation and electron microscopy, and it depends strongly on the direction of the kick. This record gathers one atom's thresholds in all the directions that were calculated, each of which has a record of its own. Simulators of implantation and radiation damage take the mean over directions. The damage may be among any of the crystal's elements, and not only the struck one.", "case": "O, bonded to 2 Si, in SiO2 (α-quartz structure)", "method": "Born–Oppenheimer molecular dynamics in r²SCAN, in VASP (plane waves to 400 eV, the PAW files Si_GW, O_GW_new, the Γ point alone, no spin, and Gaussian smearing of 0.1 eV), in a cell of 180 atoms at the lattice constants of r²SCAN. One atom of the relaxed crystal is given the kick, and our own velocity Verlet integrator moves the atoms on VASP's forces. Friction on the half of the atoms that lie farthest from the kick stands in for the rest of the crystal. A trajectory ends once every atom is back on a site of its own element, though not necessarily its first one, or once the damage has stopped changing. What is left is then relaxed, and counts as damage if an atom is still out of place and the cell lies over 0.5 eV above the perfect one. The kick is raised in strides of 20%, or more while no atom gets far, and the first stride that leaves damage is halved. Where an atom first went over 1.8 bonds and came back, at under two thirds of the threshold, the kicks 9.5% on either side are tried too.", "limits": "The nuclei are classical and start at rest, with no thermal or zero-point motion, which would blur the threshold. The electrons stay in their lowest state without spin, so excited states and doping play no part. The cell as a whole is neutral, though a vacancy and an interstitial in it can take opposite charges. Damage counts as lasting if it's still there at the end, however small the barrier to its healing, so much of it may not survive at room temperature. A stronger kick doesn't always leave more damage, and a narrow window of damage can be missed between the kicks that were tried, or below them.", "tests_of_the_method": "The cell's size, the friction and the rules for ending a trajectory were tested without DFT, on 180 thresholds in eight classical models of Si, diamond, SiC, GaN, CdTe, quartz and MgO, against longer runs in cells of about 4,000 atoms with no friction, and with the damage relaxed in both. Of the thresholds for any damage, 60% were the same and 86% within 20%, but 8% differed by over a factor of 1.5, and those for a vacancy and an interstitial did about as well. In the same models a search in steps of 9.5% found a lower window of damage in a tenth of the cases, a median 30% lower. The PAW files' errors at short range are from two free atoms' energy in r²SCAN, in VASP at 400 eV, less that with all electrons, in PySCF. Of 24 relaxed vacancy–interstitial pairs that were drawn at random (in Al2O3, AlN, GaAs, Ge, MgO, Si3N4, SiC, SiGe, SiO2), and run for 0.5 ps at about 250 K, 24 lasted. ", "lab_check": "In oxides this method missed its check against measurements. It sets r²SCAN's least threshold for a vacancy and an interstitial, over 10 to 16 directions, against one study's least threshold for each atom, as measured by irradiation with electrons: Al in Al2O3, 16.4 against 18 eV (−9%, Radiation Effects 74, 181 (1983)); O in Al2O3, 21.6 against 76 eV (−72%, Radiation Effects 74, 181 (1983)); O in MgO, 19.7 against 49 eV (−60%, J. Chem. Phys. 90, 807 (1989)). Other measurements for O in Al2O3 run from 40 to 90 eV. The median error is 60%, against a pass mark of 25%. Of the 3 pairs whose measured values differ by a factor of 1.5 or more, 3 are in the right order, against a mark of 80%, and the error in their log ratios is 81% of those ratios' size, against a mark of 50%. That is 3 of the 6 atoms that were planned, and the rest were left out for their cost and their little use in chips. Our damage may be among any element and has to last only a picosecond or less, whereas a measurement is put down to one element, and sees only defects that last far longer. The cause of the miss isn't known. These lowest pairs were each run for 0.5 ps at about 280 K and at 890 K. That of O in Al2O3 healed in one of its two runs, but the next lowest, at 23.7 eV, lasted, as did the other two.", "crystal_in_r²SCAN": {"name": "SiO2 (α-quartz structure)", "axes_in_which_directions_are_indexed_Å": {"a": [4.908, 0.0, 0.0], "b": [-2.454, 4.25, 0.0], "c": [0.0, 0.0, 5.402]}, "volume_per_atom_Å³": 12.52, "masses_Da": {"Si": 28.08, "O": 16.0}, "shortest_distance_between_the_supercell's_images_Å": 14.1, "the_struck_atom's_bonds_Å": {"Si": [1.62, 1.62]}, "the_struck_atom's_Bader_charge": -1.61, "mean_Bader_charges": {"Si": 3.23, "O": -1.62}}, "threshold_in_r²SCAN_for_any_lasting_damage": {"least_found": {"eV": 12.5, "direction": "random direction 6, along [−0.78 1 −0.22 −0.16], 89° from pointing at a bonded neighbour"}, "mean_over_random_directions": {"eV": 20.2, "standard_error_eV": 3.2, "standard_error_as_percent": 16, "directions": 6}}, "threshold_in_r²SCAN_for_a_vacancy_and_an_interstitial": {"least_found": {"eV": 12.5, "direction": "random direction 6, along [−0.78 1 −0.22 −0.16], 89° from pointing at a bonded neighbour"}, "mean_over_random_directions": {"eV": 21.3, "standard_error_eV": 4.2, "standard_error_as_percent": 20, "directions": 6}}, "by_direction_in_r²SCAN": [{"direction": "about 3° off [0 0 0 1], 68° from pointing at a bonded neighbour", "unit_vector": [-0.035, 0.039, 0.999], "for_any_lasting_damage_eV": 13.7, "for_a_vacancy_and_an_interstitial_eV": 13.7}, {"direction": "about 3° off [0 0 0 −1], 45° from pointing at a bonded neighbour", "unit_vector": [0.024, 0.047, -0.999], "for_any_lasting_damage_eV": 19.7, "for_a_vacancy_and_an_interstitial_eV": 21.6, "note": "In this direction the damage was watched three times as long as in others, since that of one kick had healed, or seemed to change, after the usual time.", "doubts": ["Some of these results are doubtful; see the notes after them."], "notes_on_the_results": {"doubts": ["At 20.6 eV a site of O is left over, but counts as switched bonds since nearly every atom keeps its usual number of neighbours, so the threshold for a vacancy may rest on our rule for an empty site."]}}, {"direction": "about 3° off [1 1 −2 0], 22° from pointing at a bonded neighbour", "unit_vector": [0.544, 0.839, 0.009], "for_any_lasting_damage_eV": 37.4, "for_a_vacancy_and_an_interstitial_eV": 41.0}, {"direction": "about 3° off [1 0 −1 0], 28° from pointing at a bonded neighbour", "unit_vector": [0.858, 0.511, 0.051], "for_any_lasting_damage_eV": 34.2, "for_a_vacancy_and_an_interstitial_eV": 37.4}, {"direction": "about 3° off the line of one of its bonds, towards that neighbour, 3° from pointing at a bonded neighbour", "unit_vector": [0.564, 0.756, 0.331], "for_any_lasting_damage_eV": 49.1, "for_a_vacancy_and_an_interstitial_eV": 49.1, "doubts": ["Some of these results are doubtful; see the notes after them."], "notes_on_the_results": {"doubts": ["At 46.9 eV a O–Si distance fell to 0.97 Å, where these PAW files put two free atoms' energy 2.6 eV (5% of the kick) under that with all electrons.", "At 51.4 eV a O–Si distance fell to 0.95 Å, where these PAW files put two free atoms' energy 3.1 eV (6% of the kick) under that with all electrons."]}}, {"direction": "about 3° off the line of one of its bonds, away from that neighbour, 43° from pointing at a bonded neighbour", "unit_vector": [-0.61, -0.721, -0.328], "for_any_lasting_damage_eV": 19.7, "for_a_vacancy_and_an_interstitial_eV": 19.7, "note": "In this direction the damage was watched three times as long as in others, since that of one kick had healed, or seemed to change, after the usual time."}, {"direction": "random direction 1, along [1 −0.75 −0.25 0.2], 66° from pointing at a bonded neighbour", "unit_vector": [0.952, -0.274, 0.14], "for_any_lasting_damage_eV": 16.4, "for_a_vacancy_and_an_interstitial_eV": 16.4, "doubts": ["Some of these results are doubtful; see the notes after them."], "notes_on_the_results": {"doubts": ["At 15.7 eV the total energy drifted by +0.5 eV, or 3% of the kick.", "At 17.2 eV the total energy drifted by +0.5 eV, or 3% of the kick."]}}, {"direction": "random direction 2, along [0.1 0.09 −0.19 1], 54° from pointing at a bonded neighbour", "unit_vector": [0.135, 0.216, 0.967], "for_any_lasting_damage_eV": 15.0, "for_a_vacancy_and_an_interstitial_eV": 15.0}, {"direction": "random direction 3, along [−0.37 −0.63 1 −0.83], 23° from pointing at a bonded neighbour", "unit_vector": [-0.31, -0.799, -0.515], "for_any_lasting_damage_eV": 34.2, "for_a_vacancy_and_an_interstitial_eV": 41.0, "notes_on_the_results": {"doubts": ["The damage at 35.7 eV lies in a narrow window, since the next stronger kick that was tried, 39.1 eV, left none."]}}, {"direction": "random direction 4, along [0.45 0.55 −1 −0.62], 48° from pointing at a bonded neighbour", "unit_vector": [0.409, 0.813, -0.415], "for_any_lasting_damage_eV": 21.6, "for_a_vacancy_and_an_interstitial_eV": 21.6}, {"direction": "random direction 5, along [−0.02 0.02 0.01 −1], 43° from pointing at a bonded neighbour", "unit_vector": [-0.033, 0.005, -0.999], "for_any_lasting_damage_eV": 21.6, "for_a_vacancy_and_an_interstitial_eV": 21.6}, {"direction": "random direction 6, along [−0.78 1 −0.22 −0.16], 89° from pointing at a bonded neighbour", "unit_vector": [-0.736, 0.667, -0.114], "for_any_lasting_damage_eV": 12.5, "for_a_vacancy_and_an_interstitial_eV": 12.5}], "structures": {"about": "Lengths are in Å, positions are Cartesian, and atoms are counted from 0.", "primitive_cell": {"symbols": ["Si", "Si", "Si", "O", "O", "O", "O", "O", "O"], "cell": [[4.9076, 0.0, 0.0], [-2.4538, 4.2501, 0.0], [0.0, 0.0, 5.4025]], "positions": [[2.2936, 0.0, 3.6016], [3.7608, 1.9863, 1.8008], [1.307, 2.2638, 0.0], [-1.0976, 3.095, 2.9776], [0.3223, 1.752, 1.1768], [0.7753, 3.6532, 4.7784], [3.2291, 0.5969, 2.4248], [1.3562, 1.1551, 4.2256], [2.7761, 2.4981, 0.624]]}, "struck_atom_of_the_primitive_cell": 3, "supercell_in_primitive_vectors": [[-1, -3, 1], [3, 1, -1], [0, 2, 2]], "struck_atom_of_the_supercell": {"number": 3, "starts_at": [3.805, -5.407, 8.384]}}, "run_times": ["a leg of a r²SCAN trajectory in VASP, 252 runs (180 atoms): 391 to 17,855 s each on 32 vCPUs (AMD EPYC, Intel Xeon).", "r²SCAN relaxation after a trajectory, in VASP, 26 runs (180 atoms): 296 to 2,474 s each on 32 vCPUs (AMD EPYC, Intel Xeon)."]}